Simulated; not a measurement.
{"formula": "Sc6Ga2CO", "space_group": "P4/mmm", "property": "surface energy and work function", "of": {"face": "(0 0 1)", "terminations": ["Sc2O, with ScGa at 2.18 Å beneath it as cut", "ScGa, with Sc2C at 2.22 Å beneath it as cut"]}, "method": {"name": "r²SCAN on a slab", "program": "dft", "known_error": "In our r²SCAN tests, work functions were 0.2 eV too low on average and up to 0.7 (37 faces of 16 crystals), and five elements' mean surface energies within 21% of measurement; compounds' are untested."}, "notes": ["The surface stress is rough: in our test on one face of a metal, it went from 0.8 to 1.9 N/m with the mesh and the thickness.", "The cut breaks 20.6 Sc–Ga (3.08 Å), 20.6 Sc–Sc (3.12 Å) and 5.2 Sc–O (2.20 Å) bonds per nm², for the two new faces together.", "The slab's two sides differ, so its energy and stress are their means, and any pair of numbers is in the order of the terminations.", "The slab is bare and stoichiometric. A learned potential (PET-OMat) chose its cut and starting positions, from which r²SCAN relaxed it, with its middle held. A reconstruction may have been missed, and no other thickness was tried."], "structure": {"cell": {"a": 4.404, "c": 8.801}, "sites": [["Sc", "2e", 0, 0.5, 0.5], ["Sc", "2f", 0, 0.5, 0], ["Sc", "2g", 0, 0, 0.2495], ["Ga", "2h", 0.5, 0.5, 0.2555], ["C", "1a", 0, 0, 0], ["O", "1b", 0, 0, 0.5]], "relaxed_in": "r²SCAN", "starting_structure": "a calculated one from the Alexandria database", "slab": {"atoms": 20, "thickness_A": 17.6, "surface_cell": {"a": 4.4, "b": 4.4, "gamma": 90.0}}}, "values": {"mean_surface_energy_J_per_m2": 1.37, "work_function_eV": [3.22, 3.32], "mean_tensile_surface_stress_averaged_over_directions_N_per_m": 1.5, "outer_atoms_move_out_from_slab_middle_A": [{"Sc": 0.0, "O": 0.05}, {"Sc": 0.02, "Ga": -0.33}]}, "ground_state": {"method": "r²SCAN", "program": "dft", "energy_above_hull_meV_per_atom": 23, "magnetic_order": "none"}, "notes_on_the_results": {"notes": ["The remaining notes are on the crystal's structure and ground state.", "The crystal lies 23 meV per atom above another structure of this formula, one built by analogy with a form of Sc₆Al₂CO, in space group Fm-3m."]}, "run_times": {"this_property": ["The learned potential PET-OMat, first guess at the structure, which DFT may not use (10 atoms): 9 s on 4 vCPUs (AMD EPYC).", "The learned potential PET-OMat, screening and relaxations of candidate slabs, 3 runs (at most 112 atoms): from 24 s (1 face) to 5.5 min (12 faces) on 16 vCPUs (AMD EPYC), summing to 6.9 min.", "r²SCAN relaxation in a fixed cell, 5 runs (cell with vacuum): from 26 s (30 atoms, 45 k-points, 4 steps) to 3.7 min (60 atoms, 20 k-points, 7 steps) on 16 vCPUs, summing to 7.3 min.", "r²SCAN single point, 9 runs: from 7 s (10 atoms, 1,352 k-points) to 1.7 min (60 atoms, 42 k-points, cell with vacuum) on 16 vCPUs, summing to 5.3 min.", "Together these used 5.2 vCPU-hours.", "These runs were for 5 cuts of its faces together."]}}